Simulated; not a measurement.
{"formula": "Sc5As4Se", "space_group": "Immm", "property": "surface energy and work function", "of": {"face": "(0 1 1)", "termination": "half a plane of Se, with Sc at 0.55 Å beneath it as cut"}, "method": {"name": "r²SCAN on a slab", "program": "dft", "known_error": "In our r²SCAN tests, work functions were 0.2 eV too low on average and up to 0.7 (37 faces of 16 crystals), and five elements' mean surface energies within 21% of measurement; compounds' are untested."}, "notes": ["The surface stress is rough: in our test on one face of a metal, it went from 0.8 to 1.9 N/m with the mesh and the thickness.", "The cut leaves half of one plane on each side, and a face that ends in a whole plane can have very different values.", "The cut breaks 10.3 Sc–As (2.73 to 2.74 Å) and 7.7 Sc–Se (2.73 to 2.81 Å) bonds per nm², for the two new faces together.", "The slab is bare and stoichiometric. A learned potential (PET-OMat) chose its cut and starting positions, from which r²SCAN relaxed it. A reconstruction may have been missed, and no other thickness was tried."], "structure": {"cell": {"a": 3.871, "b": 5.467, "c": 19.35}, "sites": [["Sc", "2a", 0, 0, 0], ["Sc", "4i", 0, 0, 0.1993], ["Sc", "4i", 0, 0, 0.395], ["As", "4j", 0.5, 0, 0.0991], ["As", "4j", 0.5, 0, 0.2995], ["Se", "2d", 0.5, 0, 0.5]], "relaxed_in": "r²SCAN", "starting_structure": "a calculated one from the Alexandria database", "slab": {"atoms": 60, "thickness_A": 15.8, "surface_cell": {"a": 7.74, "b": 10.24, "gamma": 79.1}}}, "values": {"surface_energy_J_per_m2": 0.93, "work_function_eV": 3.8, "tensile_surface_stress_averaged_over_directions_N_per_m": 0.7, "outer_atoms_move_out_from_slab_middle_A": {"Se": 0.13}}, "ground_state": {"method": "r²SCAN", "program": "dft", "energy_above_hull_meV_per_atom": 3, "magnetic_order": "none"}, "notes_on_the_results": {"notes": ["Another cut of this face gives 1.08 J/m², as the mean of its two sides."]}, "run_times": {"this_property": ["The learned potential PET-OMat, first guess at the structure, which DFT may not use (10 atoms): 10 s on 4 vCPUs (AMD EPYC).", "The learned potential PET-OMat, screening and relaxations of candidate slabs, 3 runs (at most 112 atoms): from 48 s (1 face) to 3.2 min (14 faces) on 16 vCPUs (AMD EPYC), summing to 5.0 min.", "r²SCAN relaxation in a fixed cell, 4 runs (cell with vacuum): from 35 s (40 atoms, 35 k-points, 4 steps) to 1.8 min (60 atoms, 20 k-points, 4 steps) on 16 vCPUs (AMD EPYC), summing to 4.6 min.", "r²SCAN single point, 8 runs: from 27 s (10 atoms, 1,008 k-points) to 2.5 min (60 atoms, 42 k-points, cell with vacuum) on 16 vCPUs (AMD EPYC), summing to 9.3 min.", "Together these used 5.0 vCPU-hours.", "These runs were for 4 cuts of its faces together."]}}